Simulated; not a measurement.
{"formula": "HfCu7Al5", "space_group": "Imm2", "property": "plasma frequency and Fermi velocity", "method": {"name": "r²SCAN", "program": "The DFT code and BoltzTraP2 26.3.1", "known_error": "In our tests on 28 metals, its plasma frequencies missed the measured ones by 13% in the median and were mostly too high, most of all in the magnets Fe and FeSn, at 1.7 and 2.6 times the measured."}, "notes": ["BoltzTraP2 interpolated the bands from 1408 irreducible k-points. The sums over the Fermi surface are at 300 K, without spin–orbit coupling. The plasma frequency is Drude's, unscreened. All electrons are taken to have one mean free path λ, which isn't calculated. Correlations that make electrons heavier are left out."], "structure": {"cell": {"a": 4.88, "b": 8.443, "c": 8.492}, "sites": [["Hf", "2a", 0, 0, 0], ["Cu", "2b", 0, 0.5, 0.2943], ["Cu", "4d", 0, 0.2773, 0.503], ["Cu", "8e", 0.2494, 0.2519, 0.7558], ["Al", "2a", 0, 0, 0.3511], ["Al", "2a", 0, 0, 0.6619], ["Al", "2b", 0, 0.5, 0.699], ["Al", "4d", 0, 0.3433, 0.0095]], "relaxed_in": "r²SCAN", "starting_structure": "a calculated one, made by putting other elements into a structure from the Materials Project or the Crystallography Open Database and relaxing it with the learned potential PET-OMat"}, "values": {"plasma_frequency_eV": 4.75, "rms_fermi_velocity_1e5_m_per_s": 6.6, "resistivity_times_mean_free_path_1e-16_ohm_m2": 15.1, "lowest_plasma_frequency_eV": 4.14, "highest_plasma_frequency_eV": 5.62, "resistivity_times_mean_free_path_along_best_axis_1e-16_ohm_m2": 11.1, "resistivity_times_mean_free_path_along_worst_axis_1e-16_ohm_m2": 19.2}, "ground_state": {"method": "r²SCAN", "program": "dft", "energy_above_hull_meV_per_atom": 16, "magnetic_order": "none"}, "notes_on_the_results": {"notes": ["The plasma frequency is 5.62 eV along a, 4.35 along b and 4.14 along c, with a root mean square of 4.75. On their own k-mesh, these sums have 0.27 states per eV and atom at the Fermi level.", "The resistivity times λ is 11.1 × 10⁻¹⁶ Ω m² along a, 17.9 along b and 19.2 along c, with a harmonic mean of 15.1."]}, "run_times": {"this_property": ["r²SCAN single point with band energies, 8 runs (13 atoms, 256 k-points): from 15 s (bands at 89 k-points) to 55 s (bands at 704 k-points) on 16 vCPUs (AMD EPYC), summing to 4.6 min.", "BoltzTraP2, band interpolation and Boltzmann transport, 4 runs (13 atoms, 6 bands): from 4 s (89 irreducible k-points) to 14 s (1,408 irreducible k-points) on 4 vCPUs (AMD EPYC), summing to 29 s.", "Together these used 75 vCPU-minutes."]}}